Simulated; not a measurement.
{"formula": "URuSb2", "space_group": "P4/nmm", "property": "electric field gradients and quadrupole couplings", "method": {"name": "r²SCAN", "program": "dft", "known_error": "In our tests on 74 crystals, none a known magnet or with a U, 83 quadrupole couplings lay typically 10% from the measured ones, but small ones can be far off, and in four salts with nearly degenerate d orbitals Fe's Mössbauer splittings were mostly 1.6 to 3 times too large."}, "notes": ["The gradients are for atoms at rest. Vzz is the tensor's principal value of largest size. A coupling is the size of eQVzz/h, for the isotope's tabulated quadrupole moment Q (Stone, IAEA, INDC(NDS)-0833, 2021). A site's number counts its element's sites in the structure's order.", "Spin–orbit coupling is left out, which can move the gradients at and beside U and Sb. In our tests it moved some heavy elements' by next to nothing, and Bi's in Bi₂Se₃ by over half.", "The gradients are those of the magnetic state, whose order, uneven filling of the orbitals or slight distortion can give a site a gradient or an asymmetry that the structure's symmetry forbids. Where it makes a site's atoms differ, the largest is given. An NQR line leaves out the hyperfine field of that order, which would split it.", "The remaining notes are on the crystal's structure and ground state.", "A partly filled 5f shell has several states in r²SCAN, and a calculation can end in one that is up to 0.1 eV per atom above the lowest, with another gap and another ranking of the magnetic orders. In our tests, r²SCAN's volumes for metals with moments on uranium ran from 4% too small to 7% too large.", "DFT can miss strong correlation in the 5f bands of uranium, so the real states at the Fermi level may be quite different.", "r²SCAN can give a metal moments that are too large, or that the real one lacks, and can choose the wrong order."], "caution": "Some of these results are doubtful; see the notes after them.", "structure": {"origin_choice": 2, "cell": {"a": 4.405, "c": 9.441}, "sites": [["U", "2c", 0.25, 0.25, 0.2367], ["Ru", "2a", 0.75, 0.25, 0], ["Sb", "2b", 0.75, 0.25, 0.5], ["Sb", "2c", 0.25, 0.25, 0.8416]], "relaxed_in": "r²SCAN", "starting_structure": "a calculated one from the Materials Project"}, "values": {"sites": {"U": {"Vzz_1e21_V_per_m2": null}, "Ru": {"Vzz_1e21_V_per_m2": -3.43, "asymmetry": 0.0, "isotope": "101Ru", "quadrupole_coupling_size_MHz": 38.2, "highest_NQR_line_MHz": 11.5}, "Sb1": {"Vzz_1e21_V_per_m2": -30.1, "asymmetry": 0.0, "Vzz_axis": "along c", "isotope": "121Sb", "quadrupole_coupling_size_MHz": 395, "highest_NQR_line_MHz": 119}, "Sb2": {"Vzz_1e21_V_per_m2": 1.65, "asymmetry": 0.0, "Vzz_axis": "along c", "isotope": "121Sb", "quadrupole_coupling_size_MHz": 21.7, "highest_NQR_line_MHz": 6.5}}}, "ground_state": {"method": "r²SCAN", "program": "dft", "energy_above_hull_meV_per_atom": 0, "magnetic_order": "antiferromagnetic"}, "notes_on_the_results": {"notes": ["In 10²¹ V/m², Vzz comes out as −10.5 (asymmetry 0.00) at U. That isn't given as a value, since the f shell may be partly filled, and this calculation can't be relied on for which of its orbitals are filled.", "By Löwdin's projections, Sb1's p orbital along the axis of Vzz holds 1.26 electrons, and the two across it 1.00 each on average; Sb2's p orbital along the axis of Vzz holds 1.11 electrons, and the two across it 1.09 each on average. These counts move charge from anions to cations, so they compare only between sites with like neighbours, and to about 0.03 electron. In our tests such counts followed large changes of a gradient, but not always those of about 10%.", "At Ru, a coarser mesh of k-points may change the gradient by up to a quarter, or by 0.04 × 10²¹ V/m² where it is small.", "The remaining notes are on the crystal's structure and ground state.", "The ground state's moments on uranium are the spins alone, without the orbital moments that spin–orbit coupling brings. The real moments on uranium, and their order, may be quite different, and in many such metals they vanish."]}, "run_times": {"this_property": ["r²SCAN single point with electric field gradients, 2 runs (8 atoms, spin-polarised): 84 s (1,000 k-points) and 2.3 min (2,028 k-points) on 16 vCPUs (AMD EPYC).", "r²SCAN single point (8 atoms, 486 k-points, spin-polarised): 2.7 min on 4 vCPUs (AMD EPYC).", "Together these used 70 vCPU-minutes."]}}